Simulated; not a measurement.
{"formula": "SrBiF5", "space_group": "C2/c", "property": "refractive index and optical absorption", "method": {"name": "r²SCAN with spin–orbit coupling, by independent particles, with the shift that would give HSE06's gap without the coupling, and without excitons, local fields or phonons", "program": "dft", "known_error": "In our tests it missed 15 measured gaps of compounds of Tl, Pb or Bi by 0.4 eV on average, mostly too low, and eight refractive indices were 4% too high."}, "notes": ["Each transition is smeared by 0.1 eV, which limits how well an onset is placed.", "The remaining notes are on the crystal's structure and ground state.", "Without spin–orbit coupling, the gap in r²SCAN of a compound of Pb, Bi or Po can be far wider than the real one, as it is in PbTe and Bi₂Te₃.", "With spin–orbit coupling a gap in r²SCAN is usually too narrow, so it needn't be nearer the real one than the gap without."], "structure": {"cell": {"a": 4.363, "b": 16.026, "c": 5.783, "beta": 92.67}, "sites": [["Sr", "4e", 0, 0.179, 0.25], ["Bi", "4e", 0, 0.4225, 0.25], ["F", "4e", 0, 0.8689, 0.25], ["F", "8f", 0.0069, 0.3076, 0.9949], ["F", "8f", 0.2439, 0.4582, 0.6082]], "relaxed_in": "r²SCAN", "starting_structure": "a calculated one, made by putting other elements into a structure from the Materials Project or the Crystallography Open Database and relaxing it with the learned potential PET-OMat"}, "values": {"refractive_index_at_long_wavelengths": 1.72, "electronic_permittivity": 2.95, "refractive_index_at_589_nm": 1.75, "refractive_index_at_589_nm_by_polarisation": {"at 31° from c": 1.73, "along b": 1.75, "at 34° from a": 1.76}, "birefringence_at_long_wavelengths": 0.031, "birefringence_at_589_nm": 0.031, "abbe_number": 37, "onset_of_direct_absorption_at_1_per_μm_eV": 5.19, "onset_above_band_gap_eV": 0.02, "onset_of_direct_absorption_at_10_per_μm_eV": 5.43, "direct_absorption_at_589_nm_per_μm": 0, "efficiency_of_an_ideal_solar_cell_0.5_μm_thick_by_direct_absorption_percent": 0.0}, "ground_state": {"method": "r²SCAN", "program": "dft", "energy_above_hull_meV_per_atom": 21, "magnetic_order": "none"}, "notes_on_the_results": {"notes": ["Every transition is moved up by 0.85 eV, which without the coupling would make the least direct gap 6.01 eV, as in HSE06. The coupling narrows r²SCAN's least direct gap by 0.84 eV, to 4.32 eV, which the shift makes 5.17 eV. It narrows r²SCAN's band gap by 0.85 eV, and the same change turns the 6.01 eV in HSE06 into 5.17 eV.", "The polarisations' onsets lie close together: their spread, from where one reaches 1 per μm to where all do, is 0.07 eV.", "Up to 12 eV, the mean ε₂, smoothed, has peaks of 2.8 at 5.7 eV, 4.7 at 7.9 eV and 2.6 at 9.9 eV.", "Without the coupling, by the same functional and shift, absorption would reach 1 per μm at 6.19 eV, which is 0.18 eV above its band gap of 6.01 eV; the spread between polarisations would be 0.48 eV; the index at 589 nm would be 1.71; the Abbe number would be 46.8; a film's efficiency would be 0.0%."]}, "run_times": {"this_property": ["r²SCAN single point (14 atoms, 48 k-points): 10 s on 4 vCPUs (AMD EPYC).", "HSE06 single point with band energies (14 atoms, 36 k-points, bands at 3 k-points): 12 s on 16 vCPUs (AMD EPYC).", "r²SCAN+SOC single point with band energies (14 atoms, 48 k-points, with a search for the band edges over many further k-points): 15 s on 16 vCPUs (AMD EPYC).", "r²SCAN+SOC single point with independent-particle optics (14 atoms, 72 k-points, 1,944-point k-mesh for the optics, 108 empty bands): 19 min on 32 vCPUs (AMD EPYC).", "r²SCAN single point with independent-particle optics (14 atoms, 72 k-points, 1,944-point k-mesh for the optics, 54 empty bands): 3.2 min on 16 vCPUs (AMD EPYC).", "r²SCAN single point with independent-particle optics (14 atoms, 80 k-points, 54 empty bands): 5.8 min on 4 vCPUs (AMD EPYC).", "Together these used 12 vCPU-hours."]}}